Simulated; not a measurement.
{"formula": "RbCON4H", "space_group": "P-1", "property": "surface energy and band edges", "of": {"face": "(0 0 1)", "termination": "2 N, with RbN at 0.26 Å beneath it as cut"}, "method": {"name": "r²SCAN on a slab, with HSE06 for the band edges that are marked so", "program": "dft", "known_error": "In our tests on ten faces, ionisation energies were on average 0.4 eV off in HSE06 and 0.8 in r²SCAN, and up to 1.1 and 1.7 too low (MgO), and seven faces' affinities 0.3 and 0.4 eV off on average, and up to 0.9 and 1.2; the surface energy is untested."}, "notes": ["The cut breaks 11.3 Rb–N (3.14 to 3.30 Å) bonds per nm², besides 11.3 Rb–N (3.50 to 3.56 Å) contacts, for the two new faces together.", "The slab is bare and stoichiometric. A learned potential (PET-OMat) chose its cut and starting positions, from which r²SCAN relaxed it, with its middle held. A reconstruction may have been missed.", "The remaining notes are on the crystal's structure and ground state.", "The gap in r²SCAN is typically 20 to 30% too narrow, by our tests."], "caution": "Some of these results are doubtful; see the notes after them.", "structure": {"cell": {"a": 4.915, "b": 7.229, "c": 7.417, "alpha": 64.48, "beta": 72.08, "gamma": 89.65}, "sites": [["Rb", "2i", 0.1151, 0.4226, 0.2714], ["C", "2i", 0.3817, 0.9154, 0.7825], ["O", "2i", 0.3362, 0.7252, 0.8359], ["N", "2i", 0.1853, 0.0505, 0.7544], ["N", "2i", 0.3093, 0.2421, 0.6971], ["N", "2i", 0.37, 0.9677, 0.2603], ["N", "2i", 0.4257, 0.7722, 0.3104], ["H", "2i", -0.0289, 0.0243, 0.7644]], "relaxed_in": "r²SCAN", "starting_structure": "a measured one from the Crystallography Open Database", "slab": {"atoms": 48, "thickness_A": 18.9, "surface_cell": {"a": 4.92, "b": 7.23, "gamma": 89.6}}}, "values": {"surface_energy_J_per_m2": 0.092, "ionisation_energy_eV": 5.22, "electron_affinity_eV": 1.06, "ionisation_energy_hse06_eV": 5.78, "electron_affinity_hse06_eV": 0.57, "gap_at_face_eV": 4.16, "tensile_surface_stress_averaged_over_directions_N_per_m": 0.1, "outer_atoms_move_out_from_slab_middle_A": {"N": -0.12}}, "ground_state": {"method": "r²SCAN", "program": "dft", "energy_above_hull_meV_per_atom": 208, "magnetic_order": "none"}, "notes_on_the_results": {"notes": ["The face is weakly bound and r²SCAN lacks long-range dispersion forces, so its surface energy may be too low.", "Another cut of this face gives 0.1 J/m²."]}, "run_times": {"this_property": ["The learned potential PET-OMat, first guess at the structure, which DFT may not use (16 atoms): 12 s on 4 vCPUs (Intel Xeon).", "The learned potential PET-OMat, screening and relaxations of candidate slabs, 3 runs (at most 128 atoms): from 2.9 min (1 face) to 10 min (14 faces) on 16 vCPUs (AMD EPYC), summing to 16 min.", "r²SCAN relaxation in a fixed cell, 8 runs (12 k-points, cell with vacuum): from 13 s (48 atoms, 2 steps) to 26 s (32 atoms, 20 steps) on 16 vCPUs, summing to 2.4 min.", "r²SCAN single point, 8 runs (15 k-points, cell with vacuum): from 9 s (32 atoms) to 28 s (48 atoms) on 16 vCPUs, summing to 2.0 min.", "r²SCAN single point, 7 runs: from 16 s to 44 s (both of those: 32 atoms, 6 k-points, cell with vacuum) on 4 vCPUs, summing to 3.2 min.", "r²SCAN single point with band energies, 4 runs (48 atoms, 15 k-points, bands at 29 k-points, cell with vacuum): 22 to 34 s each on 16 vCPUs (AMD EPYC), summing to 1.8 min.", "r²SCAN single point with band energies, 2 runs (16 atoms, bands at 1 k-point): 15 s (36 k-points) and 30 s (45 k-points) on 4 vCPUs (Intel Xeon).", "HSE06 single point with band energies (16 atoms, 36 k-points, bands at 3 k-points): 11 s on 16 vCPUs (AMD EPYC).", "HSE06 single point, 4 runs (32 atoms, 6 k-points, cell with vacuum): 21 to 26 s each on 16 vCPUs, summing to 93 s.", "Together these used 6.7 vCPU-hours.", "These runs were for 4 cuts of its faces together."]}}